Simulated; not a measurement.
{"formula": "Rb3Ag2MnCl9", "space_group": "P-3m1", "property": "magnetic ground state among collinear orders", "method": {"name": "r²SCAN+U+rVV10 (U = 1.7 eV on Mn)", "program": "dft", "known_error": "On oxides and halides with a U in our tests, it told rightly whether a magnet has a net moment or is an antiferromagnet in 158 of 184, missed measured ordered moments by 0.3 μB on average, and gave an order to 10 of 11 that really have none. Its competing phases and elements may have used any of our builds. Put on one zero, their energies agreed within 0.13 meV per atom in nine of ten, but about one magnetic run in fifty ended in another state."}, "notes": ["The moments are spins alone, and a site's is that within a sphere whose radius is about 0.4 of its atom's shortest bond.", "A label such as Cl2 counts that element's sites, in the structure's order."], "caution": "Some of these results are doubtful; see the notes after them.", "values": {"magnetic_order": "antiferromagnetic", "kind_of_order_is_decided_in_this_method": true, "net_moment_μB_per_formula_unit": 0.0, "site_moments_μB": {"Ag": [0.12, -0.12], "Mn": [4.16, -4.16], "Cl2": [0.03, -0.03]}, "list_of_orders": [{"order": "the ground state's order (spins opposed in none of the Mn–Mn pairs at 7.12 Å and all at 8.74 Å)", "energy_meV_per_magnetic_atom": -83}, {"order": "spins opposed in 2/3 of the Mn–Mn pairs at 7.12 Å and none at 8.74 Å", "energy_meV_per_magnetic_atom": -21}, {"order": "parallel spins", "energy_meV_per_magnetic_atom": 0}, {"order": "spins opposed in 2/3 of the Mn–Mn pairs at 7.12 Å and all at 8.74 Å", "energy_meV_per_magnetic_atom": 6.6}]}, "structure": {"cell": {"a": 7.117, "c": 8.743}, "sites": [["Rb", "1a", 0, 0, 0], ["Rb", "2d", "1/3", "2/3", 0.328], ["Ag", "2d", "1/3", "2/3", 0.831], ["Mn", "1b", 0, 0, 0.5], ["Cl", "3e", 0.5, 0, 0], ["Cl", "6i", 0.1617, 0.8383, 0.66]], "relaxed_in": "r²SCAN+U+rVV10 (U = 1.7 eV on Mn)", "starting_structure": "a calculated one from the Alexandria database"}, "ground_state": {"method": "r²SCAN+U+rVV10", "program": "dft", "energy_above_hull_meV_per_atom": 9}, "notes_on_the_results": {"notes": ["By their coarse meshes of k-points, the list's energies can be several meV off.", "Spins are parallel out to 7.12 Å, and opposed in all of the Mn–Mn pairs at 8.74 Å and in all at 11.27 Å. The spins form alternating (001) layers, 8.7 Å apart. With its spins parallel, the net moment is 3.53 μB per formula unit, which counts the spin outside the spheres too.", "This is the lowest state found from 11 collinear starts. The list's distances and energies, per Mn, are from rougher runs with fewer k-points, on the structure relaxed from parallel spins. With the full k-points, and relaxed only where that promised a gain, this state lies 55 meV per Mn below parallel spins. Relaxing this order promised next to no gain, so its structure is the one to which the parallel start relaxed.", "The electrons with a U may settle in several states, and this is the lowest that a search found in this cell.", "The ground state's Fermi level lies about 0.6 eV below a gap of about 3.0 eV, with 4 holes between them for every 30 atoms.", "The crystal comes out as a metal with its U, which suits insulators: a U favours moments, and an order of charges or orbitals that would open a gap can be missed."]}}